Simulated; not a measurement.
{"formula": "Mg2Pt3Si2", "space_group": "R3m", "property": "relaxed structure and formation energy", "method": {"name": "r²SCAN", "program": "our DFT code", "known_error": "On alloys and other crystals with few anions or none in our tests, it missed measured formation enthalpies by 0.05 eV per atom and volumes by 1.5% on average. Its competing phases and elements may have used any of our builds. Put on one zero, their energies agreed within 0.13 meV per atom in nine of ten, but about one magnetic run in fifty ended in another state."}, "notes": ["A learned potential took the relaxation's first steps, and DFT finished it. No distortion of lower symmetry was looked for, except any that an order of spins or orbitals brings, so the crystal may be unstable against one.", "The values with spin–orbit coupling rest on a further run, with no atom moved. All the others leave it out. In our tests on six compounds, our DFT code and VASP differed by 0.01 eV per atom on average in the coupling's effect on the formation energy.", "The hull is built from a list of measured and predicted phases of these elements, in the same method. Most of those were relaxed by a learned potential and then loosely by DFT, which in a few left the potential's cell as it was.", "In our tests the cohesive energies of 22 transition metals missed by 0.4 eV per atom on average, and a compound carries its elements' errors in proportion.", "The states at the Fermi level are averaged over about 0.1 eV.", "A label such as Mg1 counts that element's sites, in the structure's order.", "The formation energy is relative to hcp Mg, fcc Pt and diamond Si.", "Our list of phases has no other structure of this formula, so none was compared."], "values": {"formation_energy_eV_per_atom": -0.675, "energy_above_hull_meV_per_atom": 165, "cohesive_energy_eV_per_atom": 4.93, "band_gap_eV": 0.0, "states_at_fermi_level_per_eV_per_atom": 0.51, "unenhanced_sommerfeld_coefficient_mJ_per_K2_per_mol_of_atoms": 1.2, "density_g_per_cm3": 10.44, "volume_Å3_per_atom": 15.68, "magnetic_order": "none", "formation_energy_with_spin_orbit_eV_per_atom": -0.649, "band_gap_with_spin_orbit_eV": 0.0, "states_at_fermi_level_with_spin_orbit_per_eV_per_atom": 0.5, "dimensions_of_bonding": 3, "is_polar": true, "nearest_neighbours_Å": {"Mg–Pt": 2.52, "Pt–Si": 2.56}, "neighbours": {"Mg1": "5 Pt (1 at 2.52, 3 at 2.67 and 1 at 2.69 Å) and 6 Si (3 at 2.92 and 3 at 3.07 Å)", "Mg2": "7 Pt (3 at 2.54, 3 at 2.72 and 1 at 2.79 Å) and 3 Si at 2.92 Å [3 more Si at 3.18 Å]", "Pt1": "4 Mg (1 at 2.52 and 3 at 2.54 Å), 4 Si (1 at 2.56 and 3 at 2.66 Å) and 3 Pt at 3.00 Å", "Pt2": "4 Si (1 at 2.56 and 3 at 2.60 Å), 4 Mg (3 at 2.67 and 1 at 2.79 Å) and 3 Pt at 2.98 Å", "Pt3": "4 Si (3 at 2.62 and 1 at 2.68 Å), 4 Mg (1 at 2.69 and 3 at 2.72 Å) and 6 Pt (3 at 2.98 and 3 at 3.00 Å)", "Si1": "7 Pt (1 at 2.56, 3 at 2.60 and 3 at 2.62 Å) and 3 Mg at 3.07 Å [3 more Mg at 3.18 Å]", "Si2": "5 Pt (1 at 2.56, 3 at 2.66 and 1 at 2.68 Å) and 6 Mg at 2.92 Å"}, "shortest_distances_of_other_pairs_Å": {"Mg–Mg": 3.96}, "lowest_mixture_of_other_formulas": [{"formula": "Mg4Pt7Si6", "space_group": "Im-3m", "share_of_atoms": 0.809, "formation_energy_eV_per_atom": -0.824, "structure_is_by_analogy": true}, {"formula": "MgPt", "space_group": "P4/mmm", "share_of_atoms": 0.191, "formation_energy_eV_per_atom": -0.912, "structure_is_by_analogy": true}], "energy_above_that_mixture_meV_per_atom": 165}, "structure": {"cell": {"a": 4.284, "c": 20.717}, "sites": [["Mg", "3a", 0, 0, 0], ["Mg", "3a", 0, 0, 0.4826], ["Pt", "3a", 0, 0, 0.1217], ["Pt", "3a", 0, 0, 0.6175], ["Pt", "3a", 0, 0, 0.8703], ["Si", "3a", 0, 0, 0.2454], ["Si", "3a", 0, 0, 0.7411]], "relaxed_in": "r²SCAN", "before_relaxation": {"source": "a calculated one from the Open Quantum Materials Database", "space_group": "R3m", "cell": {"a": 4.32, "c": 20.867}, "sites": [["Mg", "3a", 0, 0, 0], ["Mg", "3a", 0, 0, 0.4832], ["Pt", "3a", 0, 0, 0.1216], ["Pt", "3a", 0, 0, 0.6187], ["Pt", "3a", 0, 0, 0.8707], ["Si", "3a", 0, 0, 0.2456], ["Si", "3a", 0, 0, 0.7413]]}}, "notes_on_the_results": {"notes": ["No lower state came from starting with parallel or opposed spins."]}, "run_times": {"relaxation_and_ground_state": ["The learned potential PET-MAD, first guess at the structure, which DFT may not use (7 atoms): 9 s on 4 vCPUs (AMD EPYC).", "Our DFT code, r²SCAN single point, 9 runs: from 7 s (7 atoms, 256 k-points, light settings) to 27 s (14 atoms, 128 k-points, spin-polarised, light settings) on 4 vCPUs (Intel Xeon), summing to 2.3 min.", "Our DFT code, r²SCAN single point, 2 runs (14 atoms, 128 k-points, spin-polarised, light settings): 17 to 24 s each on 16 vCPUs (Intel Xeon).", "Our DFT code, r²SCAN relaxation (7 atoms, 392 k-points, 5 steps): 16 s on 4 vCPUs (Intel Xeon).", "Our DFT code, r²SCAN relaxation (7 atoms, 864 k-points, 5 steps): 11 s on 16 vCPUs (Intel Xeon).", "Our DFT code, r²SCAN single point with band energies (7 atoms, 500 k-points, bands at 213 k-points): 37 s on 4 vCPUs (Intel Xeon).", "Our DFT code, r²SCAN single point with density of states (7 atoms, 196 k-points, 1,568-point k-mesh for the density of states): 22 s on 4 vCPUs (Intel Xeon).", "Our DFT code, r²SCAN+SOC single point with density of states (7 atoms, 196 k-points, 1,568-point k-mesh for the density of states): 14 s on 16 vCPUs (Intel Xeon).", "Together these used 32 vCPU-minutes."]}}